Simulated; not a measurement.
{"formula": "YHSe", "space_group": "P-6m2", "property": "effective masses", "method": {"name": "r²SCAN without spin–orbit coupling or phonons, as the bare bands' conductivity masses, averaged over each edge's carriers at 300 K", "program": "The DFT code and BoltzTraP2 26.3.1", "known_error": "In our tests against HSE06 with spin–orbit coupling, r²SCAN's mean masses were 8% off for the electrons of 12 semiconductors and 13% off for the holes of nine, which were mostly too light."}, "notes": ["A carrier's mass is the harmonic mean over directions.", "The distance to the next band is the least at one k-point, among the states within 0.1 eV of the edge.", "The remaining notes are on the crystal's structure and ground state.", "The gap in r²SCAN is typically 20 to 30% too narrow, by our tests."], "values": {"electron_mass_mₑ": 0.28, "electron_masses_by_direction_mₑ": {"in the ab plane": 0.22, "along c": 0.58}, "electron_density_of_states_mass_mₑ": 0.3, "effective_density_of_conduction_states_at_300_K_per_cm3": 4.2e+18, "conduction_bottom_at": "Γ", "distance_to_the_next_conduction_band_eV": 1.74, "hole_mass_mₑ": 0.26, "hole_masses_by_direction_mₑ": {"in the ab plane": 0.19, "along c": 1.1}, "hole_density_of_states_mass_mₑ": 0.32, "effective_density_of_valence_states_at_300_K_per_cm3": 4.6e+18, "valence_top_at": "A", "distance_to_the_next_valence_band_eV": 0.95}, "structure": {"cell": {"a": 3.839, "c": 3.919}, "sites": [["Y", "1a", 0, 0, 0], ["H", "1c", "1/3", "2/3", 0], ["Se", "1f", "2/3", "1/3", 0.5]], "relaxed_in": "r²SCAN", "starting_structure": "a calculated one from the Materials Project"}, "ground_state": {"method": "r²SCAN", "program": "dft", "energy_above_hull_meV_per_atom": 0, "magnetic_order": "none"}, "notes_on_the_results": {"notes": ["The remaining notes are on the crystal's structure and ground state.", "An estimate puts this formula's other structure higher. It rests on a stored DFT result in the DFT code's r²SCAN+rVV10, shifted by a fit to the scale of the DFT code's r²SCAN. Only the shift depends on a structure that a learned potential relaxed."]}, "run_times": {"this_property": ["r²SCAN single point with band energies, 6 runs (3 atoms, 6×6×6 k-mesh): from 5 s (bands at 70 k-points) to 7 s (bands at 96 k-points) on 4 vCPUs, summing to 36 s.", "BoltzTraP2, band interpolation and Boltzmann transport (3 atoms, 3 bands, 302 irreducible k-points): 46 s on 4 vCPUs (AMD EPYC).", "Together these used 5.5 vCPU-minutes."]}}